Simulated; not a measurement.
{"property": "hyperfine couplings of a paramagnetic defect, as ESR and ENDOR would see them", "host": "4H-SiC", "formula": "SiC", "defect": "B on a site of C next to B on a site of Si", "symbol": "B_C–B_Si", "charge": -1, "spin_S": "1/2", "lies_on": "the hexagonal site of Si and the quasi-cubic site of C", "method": "Every coupling is calculated by DFT, and not measured, in the plane-wave PAW program VASP 6.6.1 (a patched build), with the tensors as in Szász, Hornos, Marsman and Gali (Phys. Rev. B 88, 075202). Each is under its method's name: the screened hybrid HSE06; DD-PBE0, an unscreened hybrid with a share of 1/ε∞ = 0.151 of exact exchange (with ε∞ from r²SCAN in our DFT code); the meta-GGA r²SCAN; or the GGA PBEsol. With less exact exchange a trapped carrier tends to spread further. The cell has 160 sites, on r²SCAN's lattice from our DFT code, with the Γ point alone, a cutoff of 400 eV and the PAW files B, C and Si_GW. The starting structure and the spin came from an earlier search over sites, shapes and spins, in r²SCAN and HSE06 in our DFT code. HSE06 relaxed it at that spin, aiming at forces under 0.05 eV/Å. Each method was then made self-consistent at that one structure and spin, from HSE06's orbitals. To show the one k-point's error, which is probably smaller in the hybrids, PBEsol was also run on a 2×2×2 Monkhorst–Pack mesh. The contact term includes VASP's perturbative term for the core's polarisation at B and C, which VASP finds with a GGA's potential in every method. It leaves out the frozen core's polarisation at Si. The calculation is scalar-relativistic, with no spin–orbit coupling, and so has no g shift and no orbital term. It has no vibrations either. Nuclear spins, moments and abundances are from EasySpin's table, after Stone (IAEA INDC(NDS)-0658 and 0650).", "lab_check": "For nuclei other than transition-metal guests' own, the method passed its check against 73 measured couplings of 45 centres: HSE06's median error in a coupling's size was 7%, with 65 within 30%. DD-PBE0's was 7%, r²SCAN's 10% and PBEsol's 19%. HSE06's median error in 16 measured quadrupole couplings' sizes was 8%, and 58 of 71 centres had the point group of their source's model. Signs weren't checked, and many of the measured values were read from abstracts or from others' tables. Another 8 measured centres have no finished calculation.", "known_error": "In tests in HSE06 on a few centres, the largest coupling of the atom with the most spin changed by up to 7% in a cell twice as large (5 centres, in SiC, AlN, Si₃N₄ and HfO₂), by up to 3% with a higher cutoff and finer grids (9 centres), and by under 1% when relaxed further (10). In the first two of those tests, weaker couplings changed by up to 11% and 6%. All of those were at the Γ point. For five more centres in smaller cells of InGaZnO₄, In₂O₃ and ZnO, three of them at a mean-value point, the higher cutoff and finer grids changed none by over 4%. In narrower gaps the spin reaches further, and the errors are larger: for Se⁺ in Si, in PBEsol, 512 sites on a mesh changed the nearest Si's coupling by about 20%, and a weaker one by over a factor of two. Each PAW file was tested on a few small radicals or free ions, against all-electron X2C in PySCF in the same functional, with the coupling's operator by our own code. Each isotope below has VASP's error in a for the worst test with s-like spin, and for the worst with pure p or d spin, whose a comes from polarisation alone, where there was such a test. Those errors are percentages of the all-electron HSE06 value, and a positive one lies on the side away from zero. With p or d spin, much of r²SCAN's and PBEsol's difference from HSE06 in a is this error in the core's treatment, so b and the atoms' spins compare the functionals more fairly. The field gradients weren't tested in that way. Quadrupole couplings of B, Zn, Ga, Ge and In may be somewhat off. Searching 61 defects again, with three times the random moves, found a lower state at 7 of their 183 stable charges (4%).", "definitions": "Couplings are for H = S·A·I, with the state's whole spin S, and include the sign of the isotope's magnetic moment. The isotropic part a is the contact term. The axial part b is half of the dipolar principal value of largest size, so an axial tensor has a + 2b along its axis and a − b across it. At g = 2, 28.0 MHz splits a line by 1 mT. Vzz is the electric field gradient's principal value of largest size, and η is |Vxx − Vyy|/|Vzz|. In the methods other than HSE06, b and Vzz are from the principal values whose axes lie nearest to HSE06's. An atom's spin is the net spin, in electrons, of all the space that is nearer to it than to any other atom, so a vacancy's is shared among its neighbours. The parts by angular momentum are those within its PAW sphere, which misses much of a diffuse orbital and can take in some of a neighbour's. Places are in Å from the defect's middle. They and the axes are in the Cartesian frame of the primitive cell below. A small v is a vacancy.", "structure_in_HSE06": {"in_words": "One B lies on a 4-fold site of C, with 3 Si at 1.93 to 1.94 Å and 1 B at 2.05 Å. One B lies on a 4-fold site of Si, with 3 C at 1.69 to 1.70 Å and 1 B at 2.05 Å. Those two atoms are 2.05 Å apart.", "atoms_as_element_x_y_z_spin": ["B 0.00 -0.97 -0.34 0.37", "B 0.00 0.97 0.34 0.22", "C 1.43 1.58 -0.32 0.05", "C -1.43 1.58 -0.32 0.05", "C 0.00 0.77 2.03 0.04", "Si -1.57 -1.90 0.28 0.01", "Si 0.00 -1.01 -2.28 0.01", "Si 1.57 -1.90 0.29 0.01"]}, "spin_on_all_atoms_by_element": {"HSE06": {"B": 0.59, "C": 0.3, "Si": 0.12}, "DD-PBE0": {"B": 0.56, "C": 0.31, "Si": 0.12}, "r²SCAN": {"B": 0.57, "C": 0.31, "Si": 0.11}, "PBEsol": {"B": 0.5, "C": 0.36, "Si": 0.14}, "PBEsol on the mesh": {"B": 0.51, "C": 0.34, "Si": 0.15}}, "isotopes": {"¹¹B": {"I": "3/2", "γ/2π_MHz/T": 13.663, "Q_barn": 0.04059, "natural_abundance_percent": 80.1, "tests_on_radicals": {"with s-like spin": {"all_electron_a_in_HSE06_MHz": 375, "VASP's_error_percent": {"HSE06": 1, "r²SCAN": 2, "PBEsol": 4}}, "with pure p spin": {"all_electron_a_in_HSE06_MHz": -22.0, "VASP's_error_percent": {"HSE06": 99, "r²SCAN": -81, "PBEsol": 5}}, "VASP's_error_in_b_in_HSE06_percent": 2}}, "²⁹Si": {"I": "1/2", "γ/2π_MHz/T": -8.465, "natural_abundance_percent": 4.6832, "tests_on_radicals": {"with s-like spin": {"all_electron_a_in_HSE06_MHz": -416, "VASP's_error_percent": {"HSE06": 1, "r²SCAN": -5, "PBEsol": 2}}, "with pure p spin": {"all_electron_a_in_HSE06_MHz": -145, "VASP's_error_percent": {"HSE06": 3, "r²SCAN": -15, "PBEsol": 8}}, "VASP's_error_in_b_in_HSE06_percent": -1}}, "¹³C": {"I": "1/2", "γ/2π_MHz/T": 10.708, "natural_abundance_percent": 1.07, "tests_on_radicals": {"with s-like spin": {"all_electron_a_in_HSE06_MHz": 288, "VASP's_error_percent": {"HSE06": 1, "r²SCAN": 9, "PBEsol": 5}}, "with pure p spin": {"all_electron_a_in_HSE06_MHz": 83.2, "VASP's_error_percent": {"HSE06": 5, "r²SCAN": 40, "PBEsol": 19}}, "VASP's_error_in_b_in_HSE06_percent": 3}}}, "about_the_shells": "No symmetry was imposed on the runs. The approximate point group has those of the crystal's operations that keep the nearby atoms within 0.07 Å (0.2 Å in a flexible network, if its bonds match), and the main spins and their couplings within 15%, in HSE06 or on a mesh if one was run. Spins and tensors are averaged over it, since the supercell and its k-point often have less symmetry than the defect. Where they split like nuclei by more than that, the group found is too low. A shell is the nuclei of one element that lie about as far from the defect's middle and whose principal values match within about 5% of the largest, by symmetry or by chance. Its values are their mean, and its place, neighbours and axis are those of one of them. Only the defect's own atoms, those with the most spin and the most strongly coupled are given, and none that lies nearly as close to the defect's image in the next cell. The values are for one frozen structure, whose spin can be gathered on fewer atoms than ESR finds. A real centre that hops or tunnels between like distortions shows their average, and one on another of the host's sites may differ.", "approximate_point_group": "Cs", "shells": [{"nucleus": "¹¹B", "count": 1, "role": "the defect's own and the one with the most spin in HSE06", "place_Å": "0.00 -0.97 -0.34", "neighbours": "3 Si at 1.93 to 1.94 Å and 1 B at 2.05 Å", "spin_on_each_atom": {"HSE06": 0.371, "DD-PBE0": 0.356, "r²SCAN": 0.367, "PBEsol": 0.318, "PBEsol on the mesh": 0.324}, "spin_in_its_sphere_in_HSE06": {"s": 0.019, "p": 0.198}, "isotropic_a_MHz": {"HSE06": 51.5, "DD-PBE0": 48.8, "r²SCAN": 72.5, "PBEsol": 45.1, "PBEsol on the mesh": 49.2}, "core's_part_of_a_in_HSE06_MHz": -30.6, "axial_b_MHz": {"HSE06": 25.0, "DD-PBE0": 24.2, "r²SCAN": 25.5, "PBEsol": 21.1, "PBEsol on the mesh": 21.4}, "principal_values_in_HSE06_MHz": [102, 26.5, 26.4], "axis_of_b_in_HSE06": "0.00 0.96 0.28", "quadrupole_coupling_eQVzz/h_MHz": {"HSE06": 2.45, "DD-PBE0": 2.38, "r²SCAN": 2.4, "PBEsol": 2.14, "PBEsol on the mesh": 2.23}, "η_in_HSE06": 0.03}, {"nucleus": "¹¹B", "count": 1, "role": "the defect's own", "place_Å": "0.00 0.97 0.34", "from_the_nearest_atom_with_the_most_spin_Å": 2.05, "neighbours": "3 C at 1.69 to 1.70 Å", "spin_on_each_atom": {"HSE06": 0.217, "DD-PBE0": 0.207, "r²SCAN": 0.207, "PBEsol": 0.18, "PBEsol on the mesh": 0.185}, "spin_in_its_sphere_in_HSE06": {"s": 0.008, "p": 0.119}, "isotropic_a_MHz": {"HSE06": 11.2, "DD-PBE0": 10.8, "r²SCAN": 22.9, "PBEsol": 11.0, "PBEsol on the mesh": 12.3}, "core's_part_of_a_in_HSE06_MHz": -20.6, "axial_b_MHz": {"HSE06": 17.4, "DD-PBE0": 16.7, "r²SCAN": 17.7, "PBEsol": 14.2, "PBEsol on the mesh": 14.6}, "principal_values_in_HSE06_MHz": [46.0, -6.23, -6.2], "axis_of_b_in_HSE06": "0.00 0.95 0.31", "quadrupole_coupling_eQVzz/h_MHz": {"HSE06": 1.85, "DD-PBE0": 1.76, "r²SCAN": 1.78, "PBEsol": 1.53, "PBEsol on the mesh": 1.6}, "η_in_HSE06": 0.01}, {"nucleus": "²⁹Si", "count": 2, "place_Å": "-1.52 3.39 0.26", "from_the_nearest_atom_with_the_most_spin_Å": 4.65, "neighbours": "4 C at 1.88 to 1.90 Å", "spin_on_each_atom": {"HSE06": 0.019, "DD-PBE0": 0.02, "r²SCAN": 0.02, "PBEsol": 0.021, "PBEsol on the mesh": 0.022}, "spin_in_its_sphere_in_HSE06": {"s": 0.003, "p": 0.009, "d": 0.004}, "isotropic_a_MHz": {"PBEsol": -21.1, "PBEsol on the mesh": -29.2}, "axial_b_MHz": {"HSE06": -3.87, "DD-PBE0": -3.9, "r²SCAN": -3.85, "PBEsol": -3.88, "PBEsol on the mesh": -3.84}, "principal_values_in_HSE06_MHz": [-29.8, -18.5, -18.0], "axis_of_b_in_HSE06": "0.07 0.94 0.33"}, {"nucleus": "¹³C", "count": 2, "place_Å": "-1.43 1.58 -0.32", "from_the_nearest_atom_with_the_most_spin_Å": 2.92, "neighbours": "1 B at 1.70 Å and 3 Si at 1.90 to 1.91 Å", "spin_on_each_atom": {"HSE06": 0.05, "DD-PBE0": 0.051, "r²SCAN": 0.051, "PBEsol": 0.055, "PBEsol on the mesh": 0.051}, "spin_in_its_sphere_in_HSE06": {"s": 0.003, "p": 0.025}, "isotropic_a_MHz": {"HSE06": 13.8, "r²SCAN": 19.9, "PBEsol": 9.91, "PBEsol on the mesh": 11.6}, "core's_part_of_a_in_HSE06_MHz": -5.24, "axial_b_MHz": {"HSE06": 5.42, "DD-PBE0": 5.57, "r²SCAN": 5.64, "PBEsol": 5.77, "PBEsol on the mesh": 5.31}, "principal_values_in_HSE06_MHz": [24.6, 8.7, 8.01], "axis_of_b_in_HSE06": "-0.35 0.93 0.10"}, {"nucleus": "¹³C", "count": 1, "place_Å": "0.00 0.77 2.03", "from_the_nearest_atom_with_the_most_spin_Å": 2.94, "neighbours": "1 B at 1.70 Å and 3 Si at 1.89 to 1.91 Å", "spin_on_each_atom": {"HSE06": 0.04, "DD-PBE0": 0.041, "r²SCAN": 0.041, "PBEsol": 0.044, "PBEsol on the mesh": 0.048}, "spin_in_its_sphere_in_HSE06": {"s": 0.002, "p": 0.02}, "isotropic_a_MHz": {"HSE06": 10.9, "DD-PBE0": 9.81, "r²SCAN": 16.2, "PBEsol": 7.28, "PBEsol on the mesh": 8.84}, "core's_part_of_a_in_HSE06_MHz": -4.03, "axial_b_MHz": {"HSE06": 4.45, "DD-PBE0": 4.53, "r²SCAN": 4.6, "PBEsol": 4.62, "PBEsol on the mesh": 4.92}, "principal_values_in_HSE06_MHz": [19.8, 7.08, 5.87], "axis_of_b_in_HSE06": "0.00 0.77 0.63"}, {"nucleus": "¹³C", "count": 2, "place_Å": "-1.55 -3.70 -0.37", "from_the_nearest_atom_with_the_most_spin_Å": 3.14, "neighbours": "4 Si at 1.88 to 1.91 Å", "spin_on_each_atom": {"HSE06": 0.033, "DD-PBE0": 0.034, "r²SCAN": 0.035, "PBEsol": 0.037, "PBEsol on the mesh": 0.032}, "spin_in_its_sphere_in_HSE06": {"s": 0.002, "p": 0.019}, "isotropic_a_MHz": {"PBEsol": 7.27, "PBEsol on the mesh": 10.4}, "core's_part_of_a_in_HSE06_MHz": -3.97, "axial_b_MHz": {"HSE06": 3.68, "DD-PBE0": 3.8, "r²SCAN": 3.98, "PBEsol": 3.99, "PBEsol on the mesh": 3.28}, "principal_values_in_HSE06_MHz": [17.1, 6.18, 5.99], "axis_of_b_in_HSE06": "0.27 0.95 0.15"}, {"nucleus": "²⁹Si", "count": 1, "place_Å": "0.00 -1.01 -2.28", "from_the_nearest_atom_with_the_most_spin_Å": 1.94, "neighbours": "3 C at 1.89 to 1.91 Å and 1 B at 1.94 Å", "spin_on_each_atom": {"HSE06": 0.01, "DD-PBE0": 0.01, "r²SCAN": 0.008, "PBEsol": 0.011, "PBEsol on the mesh": 0.012}, "spin_in_its_sphere_in_HSE06": {"s": -0.002, "p": -0.002, "d": 0.006}, "isotropic_a_MHz": {"HSE06": 14.2, "DD-PBE0": 13.2, "r²SCAN": 13.6, "PBEsol": 11.5, "PBEsol on the mesh": 10.7}, "axial_b_MHz": {"HSE06": -0.93, "DD-PBE0": -0.82, "r²SCAN": -0.82, "PBEsol": -0.53, "PBEsol on the mesh": -0.69}, "principal_values_in_HSE06_MHz": [15.9, 14.4, 12.3], "axis_of_b_in_HSE06": "0.00 -0.50 0.86"}, {"nucleus": "²⁹Si", "count": 1, "place_Å": "0.00 -1.01 2.71", "from_the_nearest_atom_with_the_most_spin_Å": 3.05, "neighbours": "4 C at 1.89 to 1.92 Å", "spin_on_each_atom": {"HSE06": 0.009, "DD-PBE0": 0.009, "r²SCAN": 0.009, "PBEsol": 0.01, "PBEsol on the mesh": 0.01}, "spin_in_its_sphere_in_HSE06": {"s": 0.001, "p": 0.007, "d": 0.001}, "isotropic_a_MHz": {"HSE06": -10.8, "DD-PBE0": -10.7, "r²SCAN": -12.1, "PBEsol": -10.7, "PBEsol on the mesh": -11.8}, "axial_b_MHz": {"HSE06": -2.38, "DD-PBE0": -2.47, "r²SCAN": -2.3, "PBEsol": -2.63, "PBEsol on the mesh": -2.61}, "principal_values_in_HSE06_MHz": [-15.6, -8.89, -7.97], "axis_of_b_in_HSE06": "0.00 0.96 -0.29"}], "agreement_between_methods": {"about": "Each is against HSE06. The overlap is 1 − Σ|s − s′|/Σ(|s| + |s′|) over all atoms, and is 1 where their spins are the same. The counts and the mean are over the shells above that have a principal value of 5 MHz or more in HSE06, and the mean is of the changes' sizes, in the principal value whose axis lies nearest to that of HSE06's largest.", "DD-PBE0": {"overlap_of_the_atoms'_spins": 0.98, "shells_with_the_same_sign_of_a": "8 of 8", "same_strongest_shell": true, "mean_change_in_the_largest_principal_value_percent": 4}, "r²SCAN": {"overlap_of_the_atoms'_spins": 0.98, "shells_with_the_same_sign_of_a": "8 of 8", "same_strongest_shell": true, "mean_change_in_the_largest_principal_value_percent": 18}, "PBEsol": {"overlap_of_the_atoms'_spins": 0.91, "shells_with_the_same_sign_of_a": "8 of 8", "same_strongest_shell": true, "mean_change_in_the_largest_principal_value_percent": 12}}, "host_crystal": {"space_group": "P6_3mc", "primitive_cell_Å": ["3.0779 0.0000 0.0000", "-1.5390 2.6655 0.0000", "0.0000 0.0000 10.0772"], "supercell_matrix": [[0, 4, 0], [2, -1, -1], [-5, -2, 0]], "nearest_image_Å": 12.3}, "run_times": ["a rough start in PBEsol or PBEsol+U, an HSE06 relaxation, and the couplings in HSE06 and then in the three other methods, and in PBEsol on a mesh, in VASP (160 atoms): 2,580 s on 16 vCPUs (AMD EPYC)."]}